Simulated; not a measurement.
{"formula": "Ag2ZnF5", "space_group": "Cmcm", "property": "plasma frequency and Fermi velocity", "method": {"name": "r²SCAN", "program": "The DFT code and BoltzTraP2 26.3.1", "known_error": "In our tests on 28 metals, its plasma frequencies missed the measured ones by 13% in the median and were mostly too high, most of all in the magnets Fe and FeSn, at 1.7 and 2.6 times the measured."}, "notes": ["BoltzTraP2 interpolated the bands from 359 irreducible k-points. The sums over the Fermi surface are at 300 K, without spin–orbit coupling. The plasma frequency is Drude's, unscreened. All electrons are taken to have one mean free path λ, which isn't calculated. Correlations that make electrons heavier are left out.", "These are the figures of the magnetic order that is given, and can change much with that order.", "The remaining notes are on the crystal's structure and ground state.", "Without a U, r²SCAN can turn an insulating oxide or halide with moments into a metal.", "r²SCAN can give a metal moments that are too large, or that the real one lacks, and can choose the wrong order."], "caution": "Some of these results are doubtful; see the notes after them.", "structure": {"cell": {"a": 4.317, "b": 10.899, "c": 10.53}, "sites": [["Ag", "8f", 0, 0.1466, 0.0831], ["Zn", "4c", 0, 0.8118, 0.25], ["F", "4c", 0, 0.2785, 0.25], ["F", "8f", 0, 0.0706, 0.6136], ["F", "8f", 0, 0.3227, 0.6101]], "relaxed_in": "r²SCAN", "starting_structure": "a calculated one from the Alexandria database"}, "values": {"plasma_frequency_eV": 1.45, "rms_fermi_velocity_1e5_m_per_s": 2.37, "resistivity_times_mean_free_path_1e-16_ohm_m2": 55.2, "lowest_plasma_frequency_eV": 0.11, "highest_plasma_frequency_eV": 2.5, "resistivity_times_mean_free_path_along_best_axis_1e-16_ohm_m2": 18.6, "resistivity_times_mean_free_path_along_worst_axis_1e-16_ohm_m2": null}, "ground_state": {"method": "r²SCAN", "program": "dft", "energy_above_hull_meV_per_atom": 74, "magnetic_order": "antiferromagnetic", "kind_of_order_is_decided_in_this_method": false}, "notes_on_the_results": {"notes": ["The plasma frequency is 2.50 eV along a, 0.26 along c and 0.11 along b, with a root mean square of 1.45. On their own k-mesh, these sums have 0.22 states per eV and atom at the Fermi level.", "The resistivity times λ is 18.6 × 10⁻¹⁶ Ω m² along a, 1700 along c and 9600 along b, with a harmonic mean of 55.2. A product of over 999 isn't given as a value, since it is only rough, and the k-mesh's noise can make it far too low.", "A plasma frequency under 0.2 eV may be mostly the k-mesh's noise.", "Its free electrons move almost only along one direction. Such a metal often opens a gap by a Peierls distortion, which needs a larger cell or less symmetry than the relaxation allows.", "The remaining notes are on the crystal's structure and ground state.", "Another structure of this formula, one from Alexandria in space group Cc, lies 36 meV per atom below the crystal.", "The magnetic order is undecided, since the lowest states are too close to rank with confidence."]}, "run_times": {"this_property": ["r²SCAN single point with band energies, 5 runs (16 atoms, 384 k-points, spin-polarised): from 42 s (bands at 68 k-points) to 1.7 min (bands at 320 k-points) on 16 vCPUs (AMD EPYC), summing to 6.2 min.", "BoltzTraP2, band interpolation and Boltzmann transport, 3 runs (16 atoms, 8 bands): from 3 s (68 irreducible k-points) to 3 s (359 irreducible k-points) on 4 vCPUs (AMD EPYC), summing to 9 s.", "Together these used 1.7 vCPU-hours."]}}